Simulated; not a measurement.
{"material": "amorphous Sn₄₅Zn₂₃W₂₀In₁₂ oxide", "family": "amorphous oxide semiconductors", "design": {"base": "Sn", "second": "W", "second_percent": 20, "third": "In", "third_percent": 12, "fourth": "Zn", "fourth_percent": 23}, "nominal_atomic_percent": {"In": 4.12, "O": 65.64, "Sn": 15.46, "W": 6.87, "Zn": 7.9}, "method": "One cell of this glass, which learned potentials quenched from the melt and DFT then relaxed. One cell's values scatter about the glass's. Springs kept the hot anions from pairing. So fast a quench leaves more disorder than a real glass has, and the composition may really crystallise or unmix. VASP then calculated the cells in r²SCAN+rVV10 at one k-point, without spin. A cell counts as relaxed if no force is over 0.15 eV/Å. A learned potential proposes how the ions follow a strain or a field, and directions in which it slides are pinned. That can leave one cell's modulus a fifth too high. The moduli are Voigt's averages, an upper bound. Neighbours are counted within 1.32 times the cation's usual distance to its three nearest anions, and their means are over the cations. The mean bond length averages each kind of bond's median. The formation energy is from the elements' crystals and molecules, whose runs had their own cutoff and k-meshes, with no correction. The electrons' responses are plain r²SCAN's. ε∞ is from our DFT code, by perturbation theory on a 3×3×3 mesh, with the cells as VASP had relaxed them. The ions' part of κ is VASP's, with Born charges from a finite field at one k-point. The spectrum is VASP's, of independent electrons on a 3×3×3 mesh, with the empty bands raised by HSE06's shift. Tauc's line is fitted where α is 30,000 to 200,000 per cm, and no gap is given where it ends well below the cells' lowest transitions. The index is at 633 nm, from our DFT code's ε∞, with that spectrum's dispersion.", "check_against_measurements": {"summary": "Against measurements on dense films and bulk glasses of oxides and oxynitrides, this method's mean error, and its root-mean-square error in a change, were: density 1% low and 5% (45 cases); Young's modulus 18% low and 21% (29 cases); index 1% high and 3% (34 cases); dielectric constant κ 3% low and 37% (76 cases); Tauc gap 13% low and 23% (31 cases, and 1 with no value). Over amorphous materials of all sorts, they were 1% high and 2% for 50 bond lengths, and 1% high and 13% for 53 coordination numbers. No formation energy or thermal conductivity was compared. Those cases had ε∞ from VASP's finite field at one k-point, so the index and κ with our DFT code's ε∞ haven't been compared with measurements.", "properties": {"density": {"bar": "met", "least_change_taken_as_resolved": "12%"}, "Young's modulus": {"bar": "missed, with an error in a change of 21% (23% among films), against a bar of 11% and 64% for predicting no change", "least_change_taken_as_resolved": "26%"}, "refractive index": {"bar": "missed, with an error in a change of 4.1% among films, against a bar of 3.5% and 19% for predicting no change", "least_change_taken_as_resolved": "7%"}, "dielectric constant κ": {"bar": "missed, with an error in a change of 37% (45% among films), against a bar of 15% and 90% for predicting no change", "least_change_taken_as_resolved": "57%"}, "mean bond length": {"bar": "missed, with an error in a change of 2.7% among films, against a bar of 2% and 22% for predicting no change", "least_change_taken_as_resolved": "4%"}, "mean coordination number": {"bar": "missed, with an error in a change of 13% (15% among films), against a bar of 10% and 69% for predicting no change", "least_change_taken_as_resolved": "17%"}}}, "atoms_in_the_cell": {"In": 4, "O": 67, "Sn": 16, "W": 7, "Zn": 8}, "density_g_per_cm3": 6.667, "youngs_modulus_gpa": 101.674, "mean_coordination": 5.486, "mean_bond_length_angstrom": 2.031, "formation_energy_ev_per_atom": -1.849, "static_dielectric_constant": 16.582, "refractive_index": 2.134, "tauc_gap_ev": 3.211, "bulk_modulus_gpa": 99.244, "shear_modulus_gpa": 38.245, "electronic_dielectric_constant": 4.33, "hse06_gap_between_levels_at_gamma_ev": 2.591, "failures": [], "structure_from_the_learned_potential": {"cubic_cell_side_angstrom": 10.945, "positions_angstrom": {"In": [[10.383, 6.798, 7.165], [5.129, 4.258, 10.596], [1.804, 5.086, 9.655], [2.28, 9.067, 4.556]], "O": [[8.794, 0.605, 7.716], [0.425, 4.598, 3.274], [3.918, 3.431, 6.868], [7.047, 5.458, 10.808], [5.339, 9.886, 4.697], [6.438, 10.886, 2.167], [9.766, 3.027, 6.741], [4.595, 6.46, 0.343], [7.336, 2.847, 5.987], [9.501, 0.869, 1.778], [1.637, 2.093, 2.937], [5.569, 4.335, 4.788], [3.339, 8.321, 9.451], [9.175, 6.508, 1.003], [9.061, 5.085, 4.82], [6.218, 4.675, 7.546], [7.447, 2.246, 3.534], [5.751, 7.548, 9.025], [3.939, 5.187, 9.119], [2.924, 4.412, 3.822], [6.067, 10.01, 7.283], [0.497, 10.041, 3.635], [10.439, 7.478, 3.323], [1.351, 7.961, 0.81], [10.71, 5.214, 10.359], [5.995, 1.899, 8.174], [3.336, 0.85, 7.739], [1.261, 9.59, 8.598], [0.827, 3.067, 0.713], [5.141, 2.248, 10.654], [3.471, 3.612, 1.567], [3.756, 8.785, 0.952], [0.6, 5.633, 5.847], [2.562, 2.784, 9.595], [8.106, 8.799, 4.006], [7.691, 0.19, 10.417], [1.357, 2.568, 5.653], [5.385, 10.109, 10.129], [6.328, 7.086, 6.134], [4.778, 2.182, 3.237], [3.276, 6.46, 6.735], [6.452, 8.192, 0.892], [3.437, 8.993, 6.414], [7.683, 0.087, 5.117], [0.753, 8.371, 6.057], [8.656, 3.854, 9.521], [5.914, 4.208, 1.853], [9.062, 8.467, 6.422], [9.292, 4.011, 1.964], [4.633, 6.104, 2.844], [2.829, 0.311, 10.654], [5.208, 1.48, 5.633], [10.057, 2.124, 4.232], [0.466, 10.639, 0.275], [0.672, 1.308, 8.346], [1.892, 5.427, 1.046], [7.541, 2.429, 0.789], [2.703, 0.107, 4.908], [8.962, 6.497, 8.706], [7.48, 6.269, 3.164], [1.017, 6.822, 8.587], [10.035, 1.503, 10.246], [10.523, 10.943, 5.857], [9.163, 9.375, 1.166], [0.848, 4.0, 8.126], [9.676, 9.682, 9.441], [2.41, 7.317, 3.611]], "Sn": [[5.03, 6.25, 7.644], [9.448, 5.781, 2.944], [10.739, 3.931, 5.253], [4.309, 10.763, 6.347], [6.09, 0.728, 3.946], [8.845, 1.49, 5.872], [7.0, 9.01, 5.748], [10.595, 10.572, 7.86], [2.034, 9.432, 10.63], [1.189, 1.494, 10.429], [3.038, 6.953, 1.725], [2.245, 8.049, 7.662], [6.295, 6.245, 1.6], [2.177, 2.594, 7.529], [0.917, 0.968, 4.433], [10.061, 8.951, 4.686]], "W": [[9.4, 10.762, 10.896], [8.582, 2.376, 2.154], [4.677, 3.977, 3.232], [8.968, 5.469, 10.185], [1.724, 3.731, 2.133], [5.092, 8.416, 10.494], [5.739, 3.011, 6.823]], "Zn": [[10.505, 7.977, 1.372], [6.133, 0.97, 0.607], [7.06, 0.189, 8.52], [7.117, 5.633, 5.026], [10.12, 2.931, 8.626], [2.376, 5.9, 5.031], [4.075, 1.273, 9.486], [7.506, 9.288, 2.233]]}}, "structure_relaxed_by_dft": {"cubic_cell_side_angstrom": 10.929, "positions_angstrom": {"In": [[10.354, 6.774, 7.159], [5.062, 4.24, 10.614], [1.783, 5.079, 9.617], [2.298, 9.066, 4.545]], "O": [[8.778, 0.597, 7.695], [0.413, 4.586, 3.285], [3.902, 3.431, 6.87], [7.034, 5.448, 10.798], [5.327, 9.864, 4.685], [6.422, 10.847, 2.163], [9.761, 3.004, 6.723], [4.572, 6.459, 0.347], [7.337, 2.839, 5.989], [9.482, 0.852, 1.778], [1.639, 2.091, 2.907], [5.553, 4.309, 4.8], [3.346, 8.308, 9.436], [9.149, 6.505, 1.012], [9.047, 5.095, 4.841], [6.225, 4.685, 7.515], [7.435, 2.234, 3.537], [5.755, 7.543, 9.019], [3.921, 5.189, 9.108], [2.908, 4.402, 3.804], [6.057, 10.006, 7.275], [0.506, 10.028, 3.61], [10.436, 7.462, 3.323], [1.362, 7.948, 0.788], [10.701, 5.24, 10.354], [5.976, 1.906, 8.163], [3.323, 0.841, 7.723], [1.262, 9.567, 8.58], [0.83, 3.077, 0.693], [5.14, 2.237, 10.641], [3.481, 3.627, 1.546], [3.759, 8.798, 0.953], [0.606, 5.625, 5.852], [2.562, 2.794, 9.573], [8.112, 8.761, 4.013], [7.694, 0.184, 10.399], [1.36, 2.566, 5.629], [5.375, 10.127, 10.116], [6.313, 7.092, 6.135], [4.744, 2.166, 3.23], [3.275, 6.447, 6.721], [6.45, 8.183, 0.886], [3.443, 8.975, 6.404], [7.665, 0.079, 5.094], [0.766, 8.36, 6.035], [8.637, 3.836, 9.524], [5.92, 4.194, 1.868], [9.071, 8.497, 6.447], [9.268, 4.026, 1.949], [4.63, 6.092, 2.846], [2.83, 0.32, 10.63], [5.202, 1.484, 5.623], [10.034, 2.124, 4.199], [0.474, 10.622, 0.286], [0.682, 1.274, 8.328], [1.863, 5.438, 1.09], [7.533, 2.41, 0.8], [2.704, 0.123, 4.902], [8.929, 6.484, 8.691], [7.459, 6.256, 3.175], [1.012, 6.814, 8.566], [10.029, 1.502, 10.226], [10.517, 0.003, 5.834], [9.159, 9.345, 1.171], [0.817, 3.981, 8.108], [9.674, 9.659, 9.435], [2.414, 7.317, 3.606]], "Sn": [[5.025, 6.244, 7.641], [9.427, 5.779, 2.954], [10.725, 3.927, 5.249], [4.304, 10.749, 6.337], [6.067, 0.724, 3.929], [8.829, 1.481, 5.848], [7.001, 9.006, 5.749], [10.565, 10.528, 7.835], [2.033, 9.429, 10.599], [1.189, 1.499, 10.405], [3.039, 6.96, 1.727], [2.245, 8.033, 7.645], [6.292, 6.236, 1.597], [2.161, 2.583, 7.51], [0.92, 0.974, 4.403], [10.066, 8.938, 4.681]], "W": [[9.401, 10.74, 10.899], [8.582, 2.375, 2.164], [4.672, 3.967, 3.229], [8.948, 5.458, 10.18], [1.716, 3.753, 2.125], [5.09, 8.422, 10.482], [5.727, 3.016, 6.801]], "Zn": [[10.504, 7.947, 1.355], [6.122, 0.941, 0.596], [7.046, 0.199, 8.519], [7.1, 5.623, 5.043], [10.07, 2.892, 8.617], [2.37, 5.894, 5.018], [4.083, 1.277, 9.455], [7.505, 9.26, 2.241]]}}, "run_times": ["r²SCAN response to a field in our DFT code, 4 runs (99 to 102 atoms): 30 to 32 s each on one H100."]}